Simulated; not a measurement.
{"formula": "MgHfB4", "space_group": "Immm", "property": "optical response and colour of a metal", "method": {"name": "r²SCAN", "program": "dft", "known_error": "In our tests on 21 metals, its reflectance near 633 nm missed the measured one by 4 percentage points in the median, but by 19 to 28 in copper, TiN and AuAl₂, and in an earlier test by 38 in VN."}, "notes": ["The spectrum is that of independent particles, without local fields or spin–orbit coupling. The free electrons' damping isn't calculated, but taken as 0.1 eV. The transitions between bands are smeared by 0.1 eV, and their lifetimes, which would smooth peaks and dips, are left out.", "A reflectance is a flat surface's at normal incidence, and the colour is that of its mirror reflection in daylight. They and ε are means over polarisations. The film is free-standing and has that mean ε, and the sunlight is AM1.5G. The sphere is far smaller than the wavelength, and a value for a range is a mean over photon energy. The dip is the lowest clear local minimum from 390 to 750 nm, and its place is only rough.", "The lowest plasmon is taken as the first energy at which ε₁ rises through zero with an ε₂ under 2, or under 5 if that zero is sharp. The strongest peak of energy loss can lie far higher. Over 8 eV ε₁ often grazes zero, so the plasmon can be many eV wide, and another zero could have counted. Its energy hasn't been tested against measurement."], "values": {"unscreened_plasma_energy_of_free_electrons_eV": 4.65, "least_unscreened_plasma_energy_over_polarisations_eV": 4.38, "polarisation_of_plasmon_and_onset": "none, as they are those of the mean ε", "lowest_plasmon_eV": 20.94, "interband_onset_eV": null, "reflectance_percent": {"450 nm": 45, "550 nm": 41, "633 nm": 45, "650 nm": 45}, "permittivity_at_633_nm": {"ε1": 3.6, "ε2": 14}, "dip_in_reflectance": {"wavelength_nm": 540, "reflectance_percent": 41}, "interband_ε2": {"0.5 eV": 4.4, "0.75 eV": 7.9, "1 eV": 12, "1.25 eV": 14, "1.5 eV": 17, "2 eV": 14, "3 eV": 14, "5 eV": 6.4}, "colour_CIELAB": {"L*": 71, "a*": 3, "b*": -2, "C*": 4}, "sunlight_absorbed_by_an_opaque_piece_percent": 52, "daylight_through_a_10_nm_film_percent": 33, "width_of_hyperbolic_range_eV": 0.0, "absorption_of_a_small_sphere_in_water_um2_per_um3": {"400 to 700 nm": 14, "700 to 1350 nm": 7.1}, "mean_interband_ε2_from_800_to_2500_nm": 11}, "structure": {"cell": {"a": 3.113, "b": 5.368, "c": 7.021}, "sites": [["Mg", "2a", 0, 0, 0], ["Hf", "2c", 0.5, 0.5, 0], ["B", "8l", 0, 0.3322, 0.2469]], "relaxed_in": "r²SCAN", "starting_structure": "a calculated one from the Open Quantum Materials Database"}, "ground_state": {"method": "r²SCAN", "program": "dft", "energy_above_hull_meV_per_atom": 55, "magnetic_order": "none"}, "notes_on_the_results": {"notes": ["The free electrons' plasma energy is 4.65 eV (4.8 along a, 4.4 along b and 4.8 along c). The mean ε₁ first rises through zero at 0.96 eV, but with an ε₂ of 14 that is too damped to count as a plasmon. The lowest zero that is sharp, or has little loss, is the plasmon at 20.94 eV.", "Up to 8 eV, the mean ε₂ of the transitions between bands has local peaks of 18 at 1.6 eV and 15 at 2.8 eV. It is already over 1 at 0.3 eV, the lowest energy that is looked at, so no onset is given. A clear window, in which it stays under 1 just above the plasmon, is looked for only where the plasmon lies under 5 eV.", "At 633 nm, by axis, ε is 6.8 + 11i along a, 1.3 + 17i along b and 2.7 + 15i along c. Depending on the polarisation, it reflects 38% along a, 50% along b and 46% along c, a contrast of 11 points by the unrounded values.", "The absorption of a small sphere of it in water has no strong, clear peak between 0.5 and 5 eV, but rises to 46 μm² per μm³ by 5 eV. The sphere's plasmon needs ε₁ near −3.5 and a small ε₂.", "From 4.00 eV to 5.48 eV, ε₁ is negative for one polarisation and positive for another, and that is the widest of several such stretches. But to count as hyperbolic it has to be larger in size than ε₂ in both, and no such range is 0.05 eV wide. Within that stretch it comes nearest at 4.56 eV, where ε is 1.5 + 7.0i along a, 3.3 + 7.0i along b and −2.4 + 8.8i along c."]}, "run_times": {"this_property": ["r²SCAN single point with independent-particle optics (6 atoms, 1,152 k-points, 51 bands, k·p interpolation between the k-points): 44 s on 4 vCPUs (Intel Xeon)."]}}